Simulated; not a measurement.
{"formula": "Co2(OH)3Cl", "space_group": "C2/m", "property": "surface energy and band edges", "of": {"face": "(1 0 0)", "terminations": ["O2H2, with 2 Co at 0.31 Å beneath it as cut", "Cl, with OH at 0.12 Å beneath it as cut"]}, "method": {"name": "r²SCAN+U (U = 2.3 eV on Co) on a slab, with HSE06 for the band edges that are marked so", "program": "dft", "known_error": "Magnets with a gap are untested, and on ten faces of other crystals ionisation energies were on average 0.8 eV too low in r²SCAN and 0.4 eV off in HSE06, and up to 1.7 and 1.1 too low. No slab in those tests had a U."}, "notes": ["The slab was started in the crystal's magnetic order, and no other was tried at the face.", "The band edges are the crystal's own, and leave out the face's states in the gap, which either side may hold.", "The moments are sizes, for each element's outermost atoms, however deep those lie. Each is within a sphere whose radius is about 0.4 of its atom's shortest bond, so a change in that bond at the face changes the value by that alone.", "The cut breaks 7.0 Co–O (2.05 to 2.11 Å) and 2.3 Co–Cl (2.61 Å) bonds per nm², besides 4.7 H–Cl (2.30 Å) contacts, for the two new faces together.", "The slab's two sides differ, so its energy and stress are their means, and any pair of numbers is in the order of the terminations.", "The slab is bare and stoichiometric. A learned potential (PET-OMat) chose its cut and starting positions, from which r²SCAN+U relaxed it, with its middle held. A reconstruction may have been missed.", "The remaining notes are on the crystal's structure and ground state.", "In our tests on oxides, the gap in r²SCAN with a U missed measured ones by 0.5 eV on average, and was about as often too wide as too narrow.", "r²SCAN+U can choose the wrong magnetic order, or give one to a crystal that really has none.", "With a U, an order of the d orbitals can distort a crystal far more than it really does."], "caution": "Some of these results are doubtful; see the notes after them.", "structure": {"cell": {"a": 10.385, "b": 6.887, "c": 6.219, "beta": 118.01}, "sites": [["Co", "2a", 0, 0, 0], ["Co", "2c", 0, 0, 0.5], ["Co", "4e", 0.25, 0.25, 0], ["O", "4i", 0.2322, 0, 0.1624], ["O", "8j", 0.0329, 0.1964, 0.7708], ["H", "4i", 0.2732, 0, 0.3376], ["H", "8j", 0.0341, 0.3042, 0.2716], ["Cl", "4i", 0.2827, 0, 0.7149]], "relaxed_in": "r²SCAN+U (U = 2.3 eV on Co)", "starting_structure": "a calculated one from the Materials Cloud three-dimensional crystals database, as copied in the data set Massive Atomic Diversity", "slab": {"atoms": 90, "thickness_A": 22.9, "surface_cell": {"a": 6.23, "b": 6.87, "gamma": 90.1}}}, "values": {"mean_surface_energy_J_per_m2": 0.46, "ionisation_energy_eV": [5.6, 5.99], "electron_affinity_eV": [2.58, 2.96], "ionisation_energy_hse06_eV": [6.26, 6.62], "electron_affinity_hse06_eV": [1.95, 2.31], "filled_surface_states_above_valence_top_eV": 0.14, "empty_surface_states_below_conduction_bottom_eV": 0.22, "mean_tensile_surface_stress_averaged_over_directions_N_per_m": 0.7, "outer_atoms_move_out_from_slab_middle_A": [{"O": {"least": -0.04, "greatest": 0.09}, "H": 0.01}, {"Cl": -0.06}], "moment_within_spheres_of_topmost_atoms_μB": [{"Co": 2.55}, {"Co": 2.53}], "their_moment_within_spheres_in_the_crystal_μB": [{"Co": 2.62}, {"Co": 2.6}]}, "ground_state": {"method": "r²SCAN+U", "program": "dft", "energy_above_hull_meV_per_atom": 0, "magnetic_order": "ferrimagnetic", "kind_of_order_is_decided_in_this_method": false}, "notes_on_the_results": {"notes": ["In HSE06 the crystal and the slab may have their open shells in different states, so its band edges are less sure.", "In the slab's middle, the orbitals that have a U started from the crystal's own filling. Near its faces they went on from a thinner slab's, which had started from that too. The free atoms were slightly shaken. Some or all of the outer Co ions ended in another filling than the crystal's. The outer ions' other fillings weren't searched, and one may lie lower.", "The remaining notes are on the crystal's structure and ground state.", "The crystal's structure is within 0.1 Å of space group R-3m.", "The crystal's relaxation began in space group R-3m with 18 atoms in the primitive cell, and didn't keep that symmetry.", "The magnetic order is undecided, since the lowest states are too close to rank with confidence."]}, "run_times": {"this_property": ["The learned potential PET-OMat, first guess at the structure, which DFT may not use (18 atoms): 9 s on 4 vCPUs (Intel Xeon).", "The learned potential PET-OMat, screening and relaxations of candidate slabs, 4 runs: from 2.3 min (at most 96 atoms, 1 face) to 8.7 min (at most 96 atoms, 11 faces) on 16 vCPUs, summing to 19 min.", "r²SCAN+U single point, 12 runs (spin-polarised): from 13 s (36 atoms, 30 k-points) to 10 min (90 atoms, 12 k-points, cell with vacuum) on 16 vCPUs, summing to 33 min.", "r²SCAN+U single point, 2 runs (18 atoms, 72 k-points, spin-polarised): 38 to 39 s each on 4 vCPUs (Intel Xeon).", "r²SCAN+U relaxation in a fixed cell, 9 runs (spin-polarised): from 29 s (36 atoms, 30 k-points, 5 steps) to 8.8 min (90 atoms, 9 k-points, cell with vacuum, 6 steps) on 16 vCPUs, summing to 40 min.", "r²SCAN+U single point with band energies, 3 runs (spin-polarised, cell with vacuum): from 2.3 min (90 atoms, 12 k-points, bands at 20 k-points) to 11 min (108 atoms, 6 k-points, bands at 17 k-points) on 16 vCPUs, summing to 23 min.", "r²SCAN+U single point with band energies, 2 runs (18 atoms, bands at 1 k-point, spin-polarised): 16 s (3×3×3 k-mesh) and 20 s (36 k-points) on 4 vCPUs (Intel Xeon).", "HSE06 single point with band energies (18 atoms, 3×3×3 k-mesh, bands at 1 k-point, spin-polarised): 95 s on 16 vCPUs (Intel Xeon).", "HSE06 single point, 3 runs (4 k-points, spin-polarised, cell with vacuum): from 1.7 min (54 atoms) to 7.3 min (72 atoms) on 16 vCPUs, summing to 11 min.", "Together these used 34 vCPU-hours.", "These runs were for 3 cuts of its faces together."]}}